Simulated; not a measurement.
{"series": "Core levels of the products of the adsorption of the hydrogen halides on bare Ir(111)", "what_changes": "the halogen", "about": "These values are gathered from the members' own records, and the series may have further members that aren't given here. A pair of members is compared in the methods that have both. The methods disagree on it if two put it in opposite orders, each by more than any stated margin, and it's otherwise too close to tell if one is within that margin. Signs are counted likewise. A percentage is null where the mean size is within the margin. Agreement between methods doesn't show that they're right.", "quantities": [{"quantity": "shift of the named atom's line from the free molecule's, in eV", "methods_and_checks": ["Plane-wave PAW DFT in VASP 6.6.1, as the difference of total energies with and without a core hole, corrected on a surface for the hole's periodic images. Each functional takes the same structure, which r²SCAN+rVV10 in our DFT code relaxed, mostly from a learned potential's proposal. Each element's binding energies are tied to one measured line, so the functionals' agreement on their size shows little, and it's their changes between members that test them. The runs have a frozen core, and on our test molecules r²SCAN's 2p shifts of Al, Si, P and S were on average 6 to 7% larger than all-electron PySCF's, by up to 0.6 eV, and some metals' were off by as large a share or more. A small shift whose initial- and final-state parts nearly cancel can be off by a larger one. A member with unlike atoms of an element gives the sort that its note names. Unless the quantity names an element, that atom can be of another element from one member to the next, as the one that binds comes first. Outside metals each face has its own zero, its vacuum level, so a change of binding energy between faces includes that of their potentials, and spectra wouldn't show it as it stands. Members can differ in their site and coverage, and their own records have the known errors."], "members": [{"member": "HCl", "note": "2p3/2 of Cl, bonded to 3 Ir of the surface; counted from free HCl's Cl bonded to H", "r²SCAN": -3.03, "RPBE": -3.15, "PBEsol": -2.81}, {"member": "HBr", "note": "3d5/2 of Br, bonded to 3 Ir of the surface; counted from free HBr's Br bonded to H", "r²SCAN": -2.55, "RPBE": -2.64, "PBEsol": -2.35}, {"member": "HI", "note": "3d5/2 of I, bonded to 3 Ir of the surface; counted from free HI's I bonded to H; its sort is unchecked against measurements", "r²SCAN": -2.07, "RPBE": -2.22, "PBEsol": -1.92}], "agreement": {"margin": 0.1, "all methods": {"on_each_member's_sign": {"agree": 3, "disagree": 0}, "on_each_pair's_order": {"agree": 3, "disagree": 0}}, "RPBE against r²SCAN": {"on_each_member's_sign": {"agree": 3, "disagree": 0}, "on_each_pair's_order": {"agree": 3, "disagree": 0}, "mean_difference": -0.12, "mean_absolute_difference_as_percent_of_the_mean_size": 4.7, "mean_absolute_difference_in_changes_between_members_as_percent_of_their_mean_size": 6.3}, "PBEsol against r²SCAN": {"on_each_member's_sign": {"agree": 3, "disagree": 0}, "on_each_pair's_order": {"agree": 3, "disagree": 0}, "mean_difference": 0.19, "mean_absolute_difference_as_percent_of_the_mean_size": 7.5, "mean_absolute_difference_in_changes_between_members_as_percent_of_their_mean_size": 7.3}}}, {"quantity": "shift from the substrate's own line, of a surface atom that the species has changed, in eV", "methods_and_checks": ["Plane-wave PAW DFT in VASP 6.6.1, as the difference of total energies with and without a core hole, corrected on a surface for the hole's periodic images. Each functional takes the same structure, which r²SCAN+rVV10 in our DFT code relaxed, mostly from a learned potential's proposal. Each element's binding energies are tied to one measured line, so the functionals' agreement on their size shows little, and it's their changes between members that test them. The runs have a frozen core, and on our test molecules r²SCAN's 2p shifts of Al, Si, P and S were on average 6 to 7% larger than all-electron PySCF's, by up to 0.6 eV, and some metals' were off by as large a share or more. A small shift whose initial- and final-state parts nearly cancel can be off by a larger one. A member with unlike atoms of an element gives the sort that its note names. Unless the quantity names an element, that atom can be of another element from one member to the next, as the one that binds comes first. Outside metals each face has its own zero, its vacuum level, so a change of binding energy between faces includes that of their potentials, and spectra wouldn't show it as it stands. Members can differ in their site and coverage, and their own records have the known errors."], "members": [{"member": "HCl", "note": "4f7/2 of surface Ir bonded to 9 Ir, and to Cl of the species", "r²SCAN": -0.36, "RPBE": -0.36, "PBEsol": -0.34}, {"member": "HBr", "note": "4f7/2 of surface Ir bonded to 9 Ir, and to Br of the species", "r²SCAN": -0.37, "RPBE": -0.36, "PBEsol": -0.34}, {"member": "HI", "note": "4f7/2 of surface Ir bonded to 9 Ir, and to I of the species; its sort is unchecked against measurements", "r²SCAN": -0.37, "RPBE": -0.36, "PBEsol": -0.35}], "agreement": {"margin": 0.1, "all methods": {"on_each_member's_sign": {"agree": 3, "disagree": 0}, "on_each_pair's_order": {"agree": 0, "disagree": 0, "too_close_to_tell": 3}}, "RPBE against r²SCAN": {"on_each_member's_sign": {"agree": 3, "disagree": 0}, "on_each_pair's_order": {"agree": 0, "disagree": 0, "too_close_to_tell": 3}, "mean_difference": 0.00667, "mean_absolute_difference_as_percent_of_the_mean_size": 1.8, "mean_absolute_difference_in_changes_between_members_as_percent_of_their_mean_size": null}, "PBEsol against r²SCAN": {"on_each_member's_sign": {"agree": 3, "disagree": 0}, "on_each_pair's_order": {"agree": 0, "disagree": 0, "too_close_to_tell": 3}, "mean_difference": 0.0233, "mean_absolute_difference_as_percent_of_the_mean_size": 6.4, "mean_absolute_difference_in_changes_between_members_as_percent_of_their_mean_size": null}}}]}